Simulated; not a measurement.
{"formula": "MoRh6Pt", "space_group": "P4/mmm", "property": "electric field gradients and quadrupole couplings", "method": {"name": "r²SCAN", "program": "dft", "known_error": "These runs use's own PAW data, which differ from the ground state's."}, "notes": ["The gradients are for atoms at rest. Vzz is the tensor's principal value of largest size. A coupling is the size of eQVzz/h, for the isotope's tabulated quadrupole moment Q (Stone, IAEA, INDC(NDS)-0833, 2021). A site's number counts its element's sites in the structure's order.", "Spin–orbit coupling is left out, which can move the gradients at and beside Pt. In our tests it moved some heavy elements' by next to nothing, and Bi's in Bi₂Se₃ by over half.", "We haven't compared a gradient at Pt with measurement, so the known error doesn't cover it."], "caution": "Some of these results are doubtful; see the notes after them.", "values": {"sites": {"Mo": {"Vzz_1e21_V_per_m2": -0.57, "asymmetry": 0.0, "isotope": "95Mo", "quadrupole_coupling_size_MHz": 0.304, "highest_NQR_line_MHz": 0.091}, "Rh1": {"Vzz_1e21_V_per_m2": -3.05, "asymmetry": 0.0}, "Rh2": {"Vzz_1e21_V_per_m2": 1.57, "asymmetry": 0.0}, "Rh3": {"Vzz_1e21_V_per_m2": 0.52, "asymmetry": 0.13}, "Pt": {"Vzz_1e21_V_per_m2": 0.85, "asymmetry": 0.0, "Vzz_axis": "along c"}}}, "structure": {"cell": {"a": 3.836, "c": 7.66}, "sites": [["Mo", "1a", 0, 0, 0], ["Rh", "1c", 0.5, 0.5, 0], ["Rh", "1d", 0.5, 0.5, 0.5], ["Rh", "4i", 0, 0.5, 0.2424], ["Pt", "1b", 0, 0, 0.5]], "relaxed_in": "r²SCAN", "starting_structure": "a calculated one from the Alexandria database"}, "ground_state": {"method": "r²SCAN", "program": "dft", "energy_above_hull_meV_per_atom": 36, "magnetic_order": "none"}, "notes_on_the_results": {"notes": ["At Pt, a coarser mesh of k-points changes the gradient by 19%.", "By Löwdin's projections in the DFT code, Pt's d orbitals hold 8.91 electrons, and dxy + dx²−y² − (dxz + dyz)/2 − dz² is −0.05, with z along the axis of Vzz. These counts move charge from anions to cations, so they compare only between sites with like neighbours, and to about 0.03 electron. A positive imbalance makes Vzz more positive, but uneven p orbitals, which aren't counted, often outweigh it.", "The gradient at Pt is what is left of large parts that cancel.", "At Mo, Rh1, Rh2 and Rh3, a coarser mesh of k-points may change the gradient by up to a quarter, or by 0.04 × 10²¹ V/m² where it is small."]}, "run_times": {"this_property": ["r²SCAN single point with electric field gradients (8 atoms, 3,388 k-points): 42 s on 4 vCPUs (Intel Xeon).", "r²SCAN single point with electric field gradients on a coarser k-mesh as a check (8 atoms, 1,620 k-points): 20 s on 4 vCPUs (Intel Xeon).", "r²SCAN single point (8 atoms, 810 k-points): 21 s on 4 vCPUs (AMD EPYC).", "Together these used 5.5 vCPU-minutes."]}}